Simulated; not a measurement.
{"formula": "TiFeIr2", "space_group": "P4/mmm", "property": "altermagnetism and spin splitting", "method": {"name": "r²SCAN", "program": "dft", "known_error": "Its classing of a given order agreed with a second analysis for all 137 antiferromagnets in our tests, so it is as sure as the calculated order and structure."}, "notes": ["The values leave out spin–orbit coupling.", "The remaining notes are on the crystal's structure and ground state.", "r²SCAN puts the magnetic metals Cr, Fe and Co too low in energy beside many of their compounds, so one that has been made can seem unstable, most of all where that element is among its competing phases.", "r²SCAN can give a metal moments that are too large, or that the real one lacks, and can choose the wrong order."], "values": {"is_altermagnet": false, "largest_spin_moment_within_a_sphere_μB": 3.12}, "structure": {"cell": {"a": 4.007, "c": 3.475}, "sites": [["Ti", "1a", 0, 0, 0], ["Fe", "1c", 0.5, 0.5, 0], ["Ir", "2e", 0, 0.5, 0.5]], "relaxed_in": "r²SCAN", "starting_structure": "a calculated one from the Alexandria database"}, "ground_state": {"method": "r²SCAN", "program": "dft", "energy_above_hull_meV_per_atom": 11, "magnetic_order": "antiferromagnetic"}, "notes_on_the_results": {"notes": ["In the calculated order, spins are parallel out to 3.48 Å, and opposed in all of the Fe–Fe pairs at 4.01 Å and in all at 5.30 Å. The real crystal's pattern can be another.", "It isn't an altermagnet, since a translation takes one spin's atoms to the other's, which makes the two spins' bands the same at every k-point. None of the orders that were searched is one."]}}